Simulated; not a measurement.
{"formula": "Hf2Ru5B4", "space_group": "Pbam", "property": "Mössbauer parameters", "of": {"nucleus": "99Ru"}, "method": {"name": "r²SCAN", "program": "dft", "known_error": "In our tests its isomer shifts missed 11 measured ones by 0.06 mm/s on average, of a range of 1.9."}, "notes": ["The parameters are for atoms at rest. Velocities are for the γ ray of 89.4 keV. The coupling is eQVzz, for the excited level's tabulated quadrupole moment Q of +231 mb (Stone, IAEA, INDC(NDS)-0833, 2021). A site's number counts its element's sites in the structure's order.", "The isomer shift is against Ru metal, from the density at the nucleus by a straight line that is fitted to the measured shifts of 11 sites. Four of those are complex ions, which we calculated in salts of our own choice. We haven't compared this nucleus's calculated couplings with measured ones.", "Spin–orbit coupling is left out, which can move the gradients at and beside Hf. In our tests it moved some heavy elements' by next to nothing, and Bi's in Bi₂Se₃ by over half.", "Where the asymmetry is near 1, the signs and Vzz's axis say little."], "structure": {"cell": {"a": 8.819, "b": 9.812, "c": 2.996}, "sites": [["Hf", "4g", 0.1666, 0.1815, 0], ["Ru", "2b", 0, 0, 0.5], ["Ru", "4h", 0.0851, 0.7326, 0.5], ["Ru", "4h", 0.1814, 0.4436, 0.5], ["B", "4g", 0.0305, 0.5834, 0], ["B", "4g", 0.1433, 0.8978, 0]], "relaxed_in": "r²SCAN", "starting_structure": "a guess, made by putting other elements into another crystal's structure, and relaxing or resizing it with learned potentials"}, "values": {"sites": {"Ru1": {"isomer_shift_mm_per_s": -0.13, "quadrupole_coupling_mm_per_s": -0.57, "Vzz_1e21_V_per_m2": -7.3, "asymmetry": 0.5, "Vzz_axis": "at 59° to its shortest bond (to B)"}, "Ru2": {"isomer_shift_mm_per_s": -0.13, "quadrupole_coupling_mm_per_s": -0.5, "Vzz_1e21_V_per_m2": -6.4, "asymmetry": 0.83, "Vzz_axis": "at 56° to its shortest bond (to B)"}, "Ru3": {"isomer_shift_mm_per_s": -0.44, "quadrupole_coupling_mm_per_s": 0.39, "Vzz_1e21_V_per_m2": 5.0, "asymmetry": 0.71, "Vzz_axis": "along c"}}, "mean_isomer_shift_mm_per_s": -0.25}, "ground_state": {"method": "r²SCAN", "program": "dft", "energy_above_hull_meV_per_atom": 0, "magnetic_order": "none"}, "notes_on_the_results": {"notes": ["By Löwdin's projections, Ru1's d orbitals hold 7.25 electrons, and dxy + dx²−y² − (dxz + dyz)/2 − dz² is −0.11, with z along the axis of Vzz; Ru2's d orbitals hold 7.26 electrons, and dxy + dx²−y² − (dxz + dyz)/2 − dz² is −0.09, with z along the axis of Vzz; Ru3's d orbitals hold 7.18 electrons, and dxy + dx²−y² − (dxz + dyz)/2 − dz² is +0.13, with z along the axis of Vzz. These counts move charge from anions to cations, so they compare only between sites with like neighbours, and to about 0.03 electron. A positive imbalance makes Vzz more positive, but uneven p orbitals, which aren't counted, often outweigh it."]}, "run_times": {"this_property": ["r²SCAN single point with electric field gradients, 2 runs (22 atoms): 17 s (352 k-points) and 21 s (750 k-points) on 16 vCPUs (AMD EPYC).", "r²SCAN single point (22 atoms, 352 k-points): 26 s on 16 vCPUs (AMD EPYC).", "Together these used 17 vCPU-minutes."]}}